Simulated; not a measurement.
{"material": "amorphous Si₇₂P₂₈ oxide", "family": "silicate glasses and oxynitrides", "design": {"base": "Si", "second": "P", "second_percent": 28, "third": null, "third_percent": 0, "fourth": null, "fourth_percent": 0, "nitrogen": 0}, "nominal_atomic_percent": {"O": 68.15, "P": 8.92, "Si": 22.93}, "method": "One cell of this glass, which learned potentials quenched from the melt and DFT then relaxed. One cell's values scatter about the glass's. Springs kept the hot anions from pairing. So fast a quench leaves more disorder than a real glass has, and the composition may really crystallise or unmix. VASP then calculated the cells in r²SCAN+rVV10 at one k-point, without spin. A cell counts as relaxed if no force is over 0.15 eV/Å. A learned potential proposes how the ions follow a strain or a field, and directions in which it slides are pinned. That can leave one cell's modulus a fifth too high. The moduli are Voigt's averages, an upper bound. Neighbours are counted within 1.32 times the cation's usual distance to its three nearest anions, and their means are over the cations. The mean bond length averages each kind of bond's median. The formation energy is from the elements' crystals and molecules, whose runs had their own cutoff and k-meshes, with no correction. The electrons' responses are plain r²SCAN's. The spectrum is of independent electrons on a finer mesh, with the empty bands raised by HSE06's shift. Tauc's line is fitted where α is 30,000 to 200,000 per cm, and no gap is given where it ends well below the cells' lowest transitions. The index is at 633 nm, from ε∞ in a finite field, with that spectrum's dispersion.", "check_against_measurements": {"summary": "Against measurements on dense films and bulk glasses of oxides and oxynitrides, this method's mean error, and its root-mean-square error in a change, were: density 1% low and 5% (45 cases); Young's modulus 18% low and 21% (29 cases); index 1% high and 3% (34 cases); dielectric constant κ 3% low and 37% (76 cases); Tauc gap 13% low and 23% (31 cases, and 1 with no value). Over amorphous materials of all sorts, they were 1% high and 2% for 50 bond lengths, and 1% high and 13% for 53 coordination numbers. No formation energy or thermal conductivity was compared.", "properties": {"density": {"bar": "met", "least_change_taken_as_resolved": "12%"}, "Young's modulus": {"bar": "missed, with an error in a change of 21% (23% among films), against a bar of 11% and 64% for predicting no change", "least_change_taken_as_resolved": "26%"}, "refractive index": {"bar": "missed, with an error in a change of 4.1% among films, against a bar of 3.5% and 19% for predicting no change", "least_change_taken_as_resolved": "7%"}, "dielectric constant κ": {"bar": "missed, with an error in a change of 37% (45% among films), against a bar of 15% and 90% for predicting no change", "least_change_taken_as_resolved": "57%"}, "Tauc gap": {"bar": "missed, with an error in a change of 23%, against a bar of 9% and 39% for predicting no change", "least_change_taken_as_resolved": "26%"}, "mean bond length": {"bar": "missed, with an error in a change of 2.7% among films, against a bar of 2% and 22% for predicting no change", "least_change_taken_as_resolved": "4%"}, "mean coordination number": {"bar": "missed, with an error in a change of 13% (15% among films), against a bar of 10% and 69% for predicting no change", "least_change_taken_as_resolved": "17%"}}}, "atoms_in_the_cell": {"O": 66, "P": 8, "Si": 23}, "density_g_per_cm3": 2.259, "youngs_modulus_gpa": 49.515, "mean_coordination": 4.032, "mean_bond_length_angstrom": 1.608, "formation_energy_ev_per_atom": -2.744, "static_dielectric_constant": 3.856, "refractive_index": 1.467, "tauc_gap_ev": 7.783, "bulk_modulus_gpa": 27.348, "shear_modulus_gpa": 20.662, "electronic_dielectric_constant": 2.13, "hse06_gap_between_levels_at_gamma_ev": 6.271, "failures": [], "structure_from_the_learned_potential": {"cubic_cell_side_angstrom": 11.269, "positions_angstrom": {"O": [[8.782, 8.476, 9.889], [3.483, 9.497, 6.923], [1.664, 2.395, 5.623], [7.235, 1.098, 6.83], [10.816, 1.277, 3.549], [1.813, 10.44, 0.529], [0.135, 1.606, 7.704], [8.905, 1.492, 10.618], [6.613, 1.749, 9.26], [0.396, 10.335, 7.982], [8.538, 0.447, 1.662], [6.134, 0.798, 0.723], [3.858, 3.711, 1.645], [6.56, 2.17, 3.04], [9.159, 10.038, 6.783], [3.812, 5.357, 3.83], [6.19, 6.13, 8.007], [9.214, 6.125, 6.389], [4.188, 6.799, 9.559], [1.011, 0.569, 9.83], [10.965, 7.209, 10.706], [11.035, 8.298, 6.447], [3.779, 1.388, 11.092], [10.915, 6.592, 4.455], [1.892, 4.941, 5.576], [6.496, 10.293, 2.7], [4.073, 5.963, 0.778], [7.996, 3.615, 6.14], [9.026, 10.891, 4.317], [2.982, 7.412, 5.342], [9.459, 8.429, 1.291], [4.479, 4.079, 10.414], [6.854, 9.874, 5.316], [7.204, 9.852, 0.156], [7.421, 10.594, 8.849], [6.726, 5.786, 5.592], [4.321, 2.795, 4.067], [4.377, 5.47, 6.386], [4.295, 1.056, 2.324], [10.97, 4.725, 10.95], [8.903, 2.522, 8.247], [8.808, 5.037, 4.073], [2.438, 0.463, 7.821], [1.904, 3.658, 3.423], [6.112, 4.504, 1.055], [11.003, 0.788, 0.806], [10.807, 9.808, 10.652], [0.253, 5.764, 8.67], [10.814, 5.125, 2.27], [5.258, 0.552, 4.519], [3.354, 9.96, 9.551], [6.703, 6.25, 10.549], [11.086, 3.977, 4.681], [4.36, 10.372, 0.749], [4.534, 9.344, 4.41], [5.037, 0.05, 7.93], [8.888, 8.257, 4.933], [6.182, 8.465, 9.362], [3.004, 8.196, 0.171], [5.368, 7.752, 6.313], [8.635, 5.346, 0.856], [11.205, 10.878, 5.465], [7.743, 3.865, 10.222], [1.829, 5.953, 10.649], [9.584, 1.565, 5.747], [9.671, 2.981, 1.305]], "P": [[4.628, 4.503, 0.529], [5.676, 6.273, 6.581], [10.225, 0.599, 4.684], [0.325, 5.93, 10.113], [5.249, 1.695, 3.457], [1.304, 3.591, 4.903], [4.591, 0.668, 0.786], [0.934, 0.557, 8.289]], "Si": [[6.547, 0.526, 8.207], [5.819, 10.316, 4.162], [8.45, 9.757, 5.339], [7.446, 9.367, 9.899], [8.247, 5.084, 5.589], [7.18, 10.93, 1.345], [3.192, 5.82, 5.256], [9.539, 1.435, 0.847], [10.025, 4.52, 1.0], [10.786, 9.884, 6.716], [3.486, 3.899, 3.196], [3.22, 6.727, 10.866], [10.408, 5.201, 3.804], [8.052, 2.41, 9.618], [4.028, 8.586, 5.739], [3.6, 10.633, 8.103], [8.463, 2.175, 6.741], [3.104, 9.766, 11.143], [9.949, 8.479, 11.087], [0.466, 11.007, 11.125], [10.046, 7.32, 5.607], [5.791, 6.921, 9.435], [7.324, 4.968, 0.027]]}}, "structure_relaxed_by_dft": {"cubic_cell_side_angstrom": 11.275, "positions_angstrom": {"O": [[8.848, 8.61, 9.886], [3.533, 9.461, 6.909], [1.596, 2.473, 5.766], [7.28, 1.11, 6.8], [10.928, 1.24, 3.612], [1.974, 10.582, 0.557], [0.133, 1.548, 7.756], [9.029, 1.459, 10.621], [6.704, 1.642, 9.27], [0.414, 10.294, 8.069], [8.782, 0.314, 1.65], [6.557, 0.535, 0.881], [3.594, 3.627, 1.528], [6.716, 2.394, 3.082], [9.21, 10.025, 6.837], [3.726, 5.282, 3.678], [5.981, 5.935, 7.99], [9.224, 6.129, 6.424], [4.06, 6.828, 9.579], [1.114, 0.562, 9.84], [10.668, 7.374, 0.122], [11.083, 8.282, 6.47], [4.418, 1.276, 10.869], [10.913, 6.591, 4.471], [1.842, 5.0, 5.472], [6.779, 9.987, 2.707], [3.893, 5.895, 0.737], [8.039, 3.62, 6.177], [9.1, 10.901, 4.379], [3.032, 7.429, 5.207], [8.904, 9.159, 1.245], [4.11, 4.066, 10.3], [6.902, 9.894, 5.368], [6.938, 9.701, 11.225], [7.368, 10.488, 8.684], [6.725, 5.754, 5.617], [4.354, 2.723, 3.936], [4.332, 5.417, 6.215], [4.577, 1.182, 2.119], [10.76, 4.939, 11.006], [8.946, 2.516, 8.265], [8.777, 5.065, 4.1], [2.44, 0.4, 7.793], [1.852, 3.518, 3.458], [5.852, 4.32, 0.899], [11.18, 0.992, 0.811], [10.88, 9.918, 10.889], [11.049, 6.511, 9.005], [10.697, 5.172, 2.278], [5.478, 0.523, 4.288], [3.465, 9.988, 9.565], [6.553, 6.127, 10.522], [11.052, 3.97, 4.674], [4.516, 10.362, 0.799], [4.643, 9.344, 4.383], [5.038, 0.095, 7.835], [8.931, 8.27, 4.957], [6.247, 8.269, 9.125], [3.07, 8.286, 0.231], [5.354, 7.685, 6.319], [8.39, 5.283, 0.964], [11.259, 10.883, 5.55], [7.733, 3.775, 10.275], [1.577, 6.262, 10.765], [9.653, 1.584, 5.768], [9.621, 2.993, 1.319]], "P": [[4.355, 4.413, 0.412], [5.608, 6.196, 6.542], [10.299, 0.592, 4.744], [0.026, 6.305, 10.419], [5.439, 1.749, 3.325], [1.263, 3.594, 4.928], [5.056, 0.574, 0.701], [0.968, 0.514, 8.313]], "Si": [[6.562, 0.499, 8.143], [5.979, 10.247, 4.074], [8.492, 9.766, 5.392], [7.371, 9.281, 9.75], [8.248, 5.088, 5.626], [7.65, 10.405, 1.313], [3.164, 5.828, 5.096], [9.62, 1.428, 0.871], [9.85, 4.553, 1.048], [10.833, 9.859, 6.778], [3.416, 3.777, 3.121], [3.099, 6.812, 10.906], [10.373, 5.206, 3.831], [8.114, 2.339, 9.643], [4.081, 8.586, 5.687], [3.647, 10.62, 8.08], [8.514, 2.177, 6.753], [3.252, 9.854, 11.182], [9.783, 8.775, 11.227], [0.6, 11.135, 11.213], [10.068, 7.32, 5.647], [5.668, 6.807, 9.387], [7.151, 4.847, 0.029]]}}, "run_times": ["melt and quench on the learned potential PET-MAD-S 1.6 (with VASP's single points, to correct its pressure), 6 runs (97 to 104 atoms): 3,441 to 8,738 s each on 4 vCPUs (AMD EPYC, Intel Xeon).", "r²SCAN+rVV10 relaxation in VASP, 6 runs (97 to 104 atoms): 290 to 1,671 s each on 16 vCPUs (AMD EPYC).", "r²SCAN response to a field in VASP, 4 runs (97 to 104 atoms): 707 to 1,726 s each on 16 vCPUs (AMD EPYC, Intel Xeon).", "r²SCAN+rVV10 force constants in VASP, 4 runs (97 to 104 atoms): 410 to 688 s each on 16 vCPUs (AMD EPYC, Intel Xeon).", "r²SCAN+rVV10 elastic constants in VASP, 5 runs (97 to 104 atoms): 600 to 1,339 s each on 16 vCPUs (AMD EPYC, Intel Xeon).", "HSE06 levels in VASP, 4 runs (97 to 104 atoms): 112 to 207 s each on 16 vCPUs (AMD EPYC, Intel Xeon).", "r²SCAN optical spectrum in VASP, 4 runs (97 to 104 atoms): 394 to 848 s each on 16 vCPUs (AMD EPYC, Intel Xeon).", "r²SCAN response to a field in VASP (again, by damped steps, as the Born charges had missed their sum rule) (104 atoms): 2,429 s on 16 vCPUs (AMD EPYC).", "r²SCAN+rVV10 elastic constants in VASP, with no result: 1,233 s on 16 vCPUs (AMD EPYC)."]}